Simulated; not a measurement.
{"formula": "ScHf2Pd2", "space_group": "P4/mbm", "property": "Bader charges", "method": {"name": "r²SCAN, with Bader's analysis of the density", "program": "our DFT code", "known_error": "In our tests on over 100 crystals, our DFT code's and VASP's mean charges of an element differed by 0.01 e in the median, and by about 0.3 e at most, in perchlorates, where our DFT code's match a calculation with all the electrons."}, "notes": ["A Bader charge is not an oxidation state: in a salt it's usually smaller, and in an alloy it also counts how the atoms share the space.", "Our own script averages the atoms' charges, and gives any maximum of the density on a bond between two like atoms of a non-metal or metalloid to those atoms.", "Electrons between the atoms, as in an electride, count as an atom's unless the density has a maximum there.", "The values leave out spin–orbit coupling."], "structure": {"cell": {"a": 7.666, "c": 3.303}, "sites": [["Sc", "2a", 0, 0, 0], ["Hf", "4h", 0.1681, 0.6681, 0.5], ["Pd", "4g", 0.371, 0.871, 0]], "relaxed_in": "r²SCAN", "starting_structure": "a calculated one from the Alexandria database"}, "values": {"mean_charges_e": {"Sc": 1.25, "Hf": 1.33, "Pd": -1.95}, "mean_basin_volumes_Å3": {"Sc": 14.0, "Hf": 16.6, "Pd": 24.9}}, "ground_state": {"method": "r²SCAN", "program": "our DFT code", "energy_above_hull_meV_per_atom": 118, "magnetic_order": "none"}, "run_times": {"this_property": ["Our DFT code, r²SCAN single point with Bader charges (10 atoms, 450 k-points): 45 s on 4 vCPUs (Intel Xeon)."]}}